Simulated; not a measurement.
{"formula": "SrCaIrO6", "space_group": "P-31c", "property": "relaxed structure and formation energy", "method": {"name": "r²SCAN", "program": "Our DFT code, and our DFT code for spin–orbit coupling, in r²SCAN's locally collinear form", "known_error": "On oxides and halides in our tests, it missed measured formation enthalpies by 0.07 eV per atom and volumes by 1% on average. Its competing phases and elements may have used any of our builds. Put on one zero, their energies agreed within 0.13 meV per atom in nine of ten, but about one magnetic run in fifty ended in another state."}, "notes": ["A learned potential took the relaxation's first steps, and DFT finished it. No distortion of lower symmetry was looked for, except any that an order of spins or orbitals brings, so the crystal may be unstable against one.", "The values with spin–orbit coupling rest on a further run, with no atom moved and the spins started along c. All the others leave it out. In our tests on six compounds, our DFT code and VASP differed by 0.01 eV per atom on average in the coupling's effect on the formation energy.", "The hull is built from a list of measured and predicted phases of these elements, in the same method. Most of those were relaxed by a learned potential and then loosely by DFT, which in a few left the potential's cell as it was.", "In our tests the cohesive energies of 22 transition metals missed by 0.4 eV per atom on average, and a compound carries its elements' errors in proportion.", "The states at the Fermi level are averaged over about 0.1 eV.", "The formation energy is relative to fcc Sr (ferromagnetic in r²SCAN, unlike the real metal; the moments lower that metal by about 8 meV per Sr atom), fcc Ca, fcc Ir and O₂ molecules.", "Our list of phases has no other structure of this formula, so none was compared.", "Without a U, r²SCAN can turn an insulating oxide or halide with moments into a metal.", "The magnetic orders were compared without spin–orbit coupling, which is strong on Ir, and can change which is lowest.", "r²SCAN can give a metal moments that are too large, or that the real one lacks, and can choose the wrong order."], "caution": "Some of these results are doubtful; see the notes after them.", "structure": {"cell": {"a": 5.594, "c": 9.994}, "sites": [["Sr", "2b", 0, 0, 0], ["Ca", "2c", "1/3", "2/3", 0.25], ["Ir", "2d", "2/3", "1/3", 0.25], ["O", "12i", 0.0579, 0.3944, 0.6434]], "relaxed_in": "r²SCAN", "before_relaxation": {"source": "a calculated one from the Alexandria database", "space_group": "P-31c", "cell": {"a": 5.646, "c": 10.16}, "sites": [["Sr", "2b", 0, 0, 0], ["Ca", "2c", "1/3", "2/3", 0.25], ["Ir", "2d", "2/3", "1/3", 0.25], ["O", "12i", 0.0562, 0.3924, 0.6435]]}}, "values": {"formation_energy_eV_per_atom": -1.703, "energy_above_hull_meV_per_atom": 164, "cohesive_energy_eV_per_atom": 4.82, "band_gap_eV": 0.0, "states_at_fermi_level_per_eV_per_atom": 0.52, "unenhanced_sommerfeld_coefficient_mJ_per_K2_per_mol_of_atoms": 1.23, "density_g_per_cm3": 5.1, "volume_Å3_per_atom": 15.05, "magnetic_order": "ferromagnetic", "kind_of_order_is_decided_in_this_method": true, "net_moment_μB_per_formula_unit": 1.0, "formation_energy_with_spin_orbit_eV_per_atom": -1.715, "band_gap_with_spin_orbit_eV": 0.0, "states_at_fermi_level_with_spin_orbit_per_eV_per_atom": 0.45, "dimensions_of_bonding": 3, "is_polar": false, "nearest_neighbours_Å": {"Ir–O": 1.87, "Ca–O": 2.3, "Sr–O": 2.51}, "neighbours": {"Sr": "6 O at 2.51 Å [SrO₆ octahedron]", "Ca": "6 O at 2.30 Å", "Ir": "6 O at 1.87 Å [IrO₆ octahedron]", "O": "1 Ir at 1.87 Å, 1 Ca at 2.30 Å and 1 Sr at 2.51 Å"}, "shortest_distances_of_other_pairs_Å": {"Ca–Ir": 3.23}, "lowest_mixture_of_other_formulas": [{"formula": "Sr2CaIrO6", "space_group": "P2_1/c", "share_of_atoms": 0.556, "formation_energy_eV_per_atom": -2.367, "structure_is_from": "the Materials Project"}, {"formula": "Ca2Ir2O7", "space_group": "Fd-3m", "share_of_atoms": 0.306, "formation_energy_eV_per_atom": -1.795, "structure_is_from": "Alexandria"}, {"formula": "O2", "space_group": "C2/m", "share_of_atoms": 0.139, "formation_energy_eV_per_atom": -0.028, "structure_is_from": "the Materials Project"}], "energy_above_that_mixture_meV_per_atom": 164}, "notes_on_the_results": {"notes": ["Through its 6 O, Sr shares corners with 6 Ca and 6 Ir. Through its 6 O, Ca shares edges with 3 Ir, and corners with 6 Sr. Through its 6 O, Ir shares edges with 3 Ca, and corners with 6 Sr.", "The Ir ions lie on a symmetry axis and, by a rough count from the net moment, may have their d level partly filled. Uniform strains that split it led to no clearly lower state, but no run started from a Jahn–Teller distortion that alternates from ion to ion. So r²SCAN could have missed a gap that needs such a distortion, or an order of the orbitals or charges.", "With spin–orbit coupling, Ir's spin density can point many ways within each atom, and r²SCAN has no unique form for that. The run with it takes the locally collinear form, which follows the spin's direction at each point. The gap and Ir's spin can depend strongly on that choice, and on the code. The projected form, which is our DFT code's default and takes only the spin along one axis, tends to give narrower gaps, and the multicollinear form wider ones. None is known to be the most accurate. We haven't tested this form's energies or densities of states against another code."]}, "run_times": {"relaxation_and_ground_state": ["The learned potential PET-MAD, first guess at the structure, which DFT may not use (18 atoms): 17 s on 4 vCPUs (Intel Xeon).", "Our DFT code, r²SCAN single point, 3 runs (18 atoms): from 12 s (144 k-points, light settings) to 14 s (75 k-points, spin-polarised, light settings) on 4 vCPUs (AMD EPYC), summing to 40 s.", "Our DFT code, r²SCAN single point, 11 runs (spin-polarised): from 9 s (18 atoms, 144 k-points, light settings) to 32 s (36 atoms, 192 k-points) on 16 vCPUs (AMD EPYC), summing to 3.4 min.", "Our DFT code, r²SCAN relaxation (18 atoms, 196 k-points, spin-polarised, 6 steps): 19 s on 16 vCPUs (AMD EPYC).", "Our DFT code, r²SCAN single point with band energies, 2 runs (18 atoms, 384 k-points, spin-polarised): 18 s (bands at 9 k-points) and 35 s (bands at 123 k-points) on 16 vCPUs.", "Our DFT code, r²SCAN single point (18 atoms, 75 k-points, with the density of states on a finer mesh, spin-polarised): 41 s on 16 vCPUs (Intel Xeon).", "Our DFT code, r²SCAN+SOC single point (18 atoms, 75 k-points, with the density of states on a finer mesh): 1.7 min on 16 vCPUs (Intel Xeon).", "Together these used 1.9 vCPU-hours."]}}